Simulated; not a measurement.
{"formula": "Pt2ZnAl2", "space_group": "P4/mbm", "property": "plasma frequency and Fermi velocity", "method": {"name": "r²SCAN", "program": "The DFT code and BoltzTraP2 26.3.1", "known_error": "In our tests on 28 metals, its plasma frequencies missed the measured ones by 13% in the median and were mostly too high, most of all in the magnets Fe and FeSn, at 1.7 and 2.6 times the measured."}, "notes": ["BoltzTraP2 interpolated the bands from 868 irreducible k-points. The sums over the Fermi surface are at 300 K, without spin–orbit coupling. The plasma frequency is Drude's, unscreened. All electrons are taken to have one mean free path λ, which isn't calculated. Correlations that make electrons heavier are left out."], "caution": "The crystal's structure or ground state is in some doubt; see the notes after the results.", "values": {"plasma_frequency_eV": 5.74, "rms_fermi_velocity_1e5_m_per_s": 9.05, "resistivity_times_mean_free_path_1e-16_ohm_m2": 14.8, "lowest_plasma_frequency_eV": 5.07, "highest_plasma_frequency_eV": 6.04, "resistivity_times_mean_free_path_along_best_axis_1e-16_ohm_m2": 14.3, "resistivity_times_mean_free_path_along_worst_axis_1e-16_ohm_m2": 15.7}, "structure": {"cell": {"a": 7.202, "c": 2.946}, "sites": [["Pt", "4g", 0.1521, 0.6521, 0], ["Zn", "2a", 0, 0, 0], ["Al", "4h", 0.3549, 0.8549, 0.5]], "relaxed_in": "r²SCAN", "starting_structure": "a calculated one from the Alexandria database"}, "ground_state": {"method": "r²SCAN", "program": "dft", "energy_above_hull_meV_per_atom": 113, "magnetic_order": "none"}, "notes_on_the_results": {"notes": ["The plasma frequency is 6.04 eV in the ab plane and 5.07 along c, with a root mean square of 5.74. On their own k-mesh, these sums have 0.23 states per eV and atom at the Fermi level.", "The resistivity times λ is 14.3 × 10⁻¹⁶ Ω m² in the ab plane and 15.7 along c, with a harmonic mean of 14.8.", "The remaining notes are on the crystal's structure and ground state.", "Another structure of this formula, one from Alexandria in space group P-3m1, lies 93 meV per atom below the crystal."]}, "run_times": {"this_property": ["r²SCAN single point with band energies (10 atoms, 288 k-points, bands at 66 k-points): 14 s on 4 vCPUs (AMD EPYC).", "r²SCAN single point with band energies, 6 runs (10 atoms, 288 k-points): from 7 s (bands at 320 k-points) to 17 s (bands at 868 k-points) on 16 vCPUs, summing to 70 s.", "BoltzTraP2, band interpolation and Boltzmann transport, 4 runs (10 atoms, 6 bands): from 10 s (150 irreducible k-points) to 21 s (868 irreducible k-points) on 4 vCPUs (AMD EPYC), summing to 54 s.", "Together these used 23 vCPU-minutes."]}}